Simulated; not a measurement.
{"formula": "C10H18N2O8Zn", "space_group": "P2_1/c", "property": "doping limits", "method": {"name": "r²SCAN+rVV10 supercells of the charged native defects, at one k-point, corrected for their size, and set against HSE06's band edges", "program": "VASP 6.6.1, with our DFT code for the band edges and the permittivity, and pydefect 0.10.1 for the correction", "known_error": "Where two crystals' limits differed by 0.75 eV or more, the one with the lower value had reached the higher measured carrier density in 26 of 26 p-type pairs, mostly against three oxides, and 36 of 47 n-type ones, and in wide gaps the limits can be too hopeful by 0.7 eV or more."}, "notes": ["A limit is the Fermi level at which the first of these native defects costs nothing, and says nothing of whether a dopant dissolves or is shallow.", "The remaining notes are on the crystal's structure and ground state.", "The gap in r²SCAN+rVV10 is typically 20 to 30% too narrow, by our tests."], "caution": "The crystal's structure or ground state is in some doubt; see the notes after the results.", "values": {"host_band_gap_eV": 4.6, "p_type_limit_above_valence_band_eV": null, "n_type_limit_below_conduction_band_eV": null, "growth_for_these_limits": "the only one that competing phases leave", "are_only_lower_bounds": true}, "structure": {"cell": {"a": 8.327, "b": 11.795, "c": 7.905, "beta": 114.98}, "sites": [["N", "4e", 0.4272, 0.2171, 0.0264], ["H", "4e", 0.1146, 0.7065, 0.5533], ["H", "4e", 0.1226, 0.6594, 0.745], ["H", "4e", 0.162, 0.2411, 0.9423], ["H", "4e", 0.3265, 0.1233, 0.4184], ["H", "4e", 0.3104, 0.6843, 0.2906], ["H", "4e", 0.374, 0.6289, 0.5176], ["H", "4e", 0.4514, 0.563, 0.364], ["H", "4e", 0.4686, 0.6216, 0.8747], ["H", "4e", 0.5286, 0.1601, 0.4082], ["Zn", "2a", 0, 0, 0], ["C", "4e", 0.0077, 0.0352, 0.3829], ["C", "4e", 0.0345, 0.5785, 0.9665], ["C", "4e", 0.2677, 0.1774, -0.0042], ["C", "4e", 0.418, 0.6437, 0.4075], ["C", "4e", 0.4541, 0.1646, 0.4932], ["O", "4e", 0.0183, 0.0802, 0.2449], ["O", "4e", 0.0773, 0.6731, 0.9265], ["O", "4e", 0.1451, 0.6391, 0.6349], ["O", "4e", 0.239, 0.0771, 0.0234]], "relaxed_in": "r²SCAN+rVV10", "starting_structure": "a measured one from the Crystallography Open Database"}, "ground_state": {"method": "r²SCAN+rVV10", "program": "our DFT code", "energy_above_hull_meV_per_atom": 180, "magnetic_order": "none"}, "notes_on_the_results": {"notes": ["The limits are from vacancies of N, H, Zn, C and O; the vacancies of whole C₃NH₇O, H₂O and C₄O₄ groups; interstitial N, H, Zn, C and O; the antisites N on H, N on Zn, N on C, N on O, H on N, H on Zn, H on C, H on O, Zn on N, Zn on H, Zn on C, Zn on O, C on N, C on H, C on Zn, C on O, O on N, O on H, O on Zn and O on C. Of the sites of H, C and O, only three each were calculated. Net charges are in brackets, with any spin. The elements' usual charges are no guide here, so each is taken with its electrons paired at growing charges of both signs, up to one that is too great for it, and beyond 4 only as far as its ions' full charges lead. Unpaired electrons are tried where one of those states has a level for them. A listed state needn't be the defect's stable one anywhere in the gap, and at a high charge may include carriers that the host traps beside it. A defect that rebuilds its bonds in a way that wasn't calculated may cost less, which would make a limit too hopeful. No group was calculated as an interstitial. The supercell has 156 atoms, and its images lie 8.7 Å apart. There, at one mean-value k-point, away from Γ, VASP relaxed 496 defect structures with PBEsol, and then, with r²SCAN+rVV10, each defect's best at each charge that it held. A relaxation stops, often at its first step in the second functional, once it is predicted to gain under 4 meV more in the first or 8 meV in the second, and that gain is counted. One that runs out of steps may have up to 50 meV left. The size correction (after Kumagai and Oba) uses a static permittivity of 3.4 to 5.0 by axis.", "Aligned by the mean electrostatic potential, HSE06's valence-band top lies 0.80 eV below r²SCAN+rVV10's, and its conduction-band bottom 0.44 eV above r²SCAN+rVV10's, whose gap is 3.35 eV with the supercell's settings. HSE06 can make a gap this wide too narrow, and both limits too hopeful. In our tests the limits were up to 0.7 eV too hopeful in main-group oxides and nitrides, and the gaps fell shortest in salts, while those of titanates and a tantalate were about right. The chemical potentials are bounded by the crystal's competing phases, calculated in our DFT code with r²SCAN+rVV10 at 0 K, and by H₂, N₂ and O₂ at 1000 K and 1 bar, with free energies from CODATA and the NIST-JANAF tables. Any lower form of its own formula is ignored. These energies put the crystal 180 meV per atom above its competing phases of other formulas, so it is taken as level with them, which narrows the chemical potentials' range or fixes them. No growth is in equilibrium with so unstable a crystal. Its own atoms' chemical potentials are on average 0.18 eV higher than those that are used, and one element's may be many times that, which could shift a limit either way.", "p-type limit: not settled, since a calculation gave no energy for C on Zn (4+), which might pin first. The structures that did settle put it at 2.23 eV or more, counted from the valence-band top into the gap. With the Fermi level at that value, the C₄O₄ vacancy (2+) costs nothing. This is with chemical potentials, counted from the elements at 0 K, of −0.54 eV for N, −0.33 eV for H, −0.78 eV for Zn, 0.00 eV for C and −2.55 eV for O, in equilibrium with elemental C, solid H₂O from the Materials Project, solid ZnO from the Materials Project, solid NH₃·H₂O and solid (NH₄)₂CO₃·H₂O from OQMD. By these energies the crystal can't form from H₂, N₂ and O₂ at 1000 K and 1 bar (−0.71 eV for H, −1.03 eV for N and −1.10 eV for O). The limit depends on how stable solid (NH₄)₂CO₃·H₂O really is, for which only a predicted structure was used.", "In that growth, with the Fermi level at the valence-band top, the formation energies, in the order in which the donors would pin it, are −4.45 eV for the C₄O₄ vacancy (2+), −0.92 eV for H on O (+), −0.85 eV for interstitial H (+), 0.02 eV for N on C (+), 0.07 eV for H on C (+), 0.26 eV for the N vacancy (+), 0.83 eV for the H vacancy (+), 2.00 eV for Zn on O (2+), 1.17 eV for N on O (+), 1.59 eV for O on N (+), 2.36 eV for interstitial N (+), 3.36 eV for C on O (+, spin 1/2), 4.02 eV for C on H (+) and 5.42 eV for O on H (+). For interstitial Zn (2+), interstitial C (2+), N on Zn (+), a lower form of H on C (+), Zn on N (+), Zn on H (+), Zn on C (2+), a lower form of Zn on O (2+), Zn on O (4+), Zn on O (+), a lower form of C on H (+), C on H (3+) and C on Zn (2+) there is only a rough estimate from PBEsol, by which each would pin the Fermi level later. Around the C₄O₄ vacancy (2+), its 12 nearest H (at first 3.22 to 3.72 Å away) move by up to 0.1 Å outwards and 0.2 Å inwards, and its 4 nearest O (at first 3.87 to 3.93 Å away) move by up to 0.2 Å inwards, counted from where the group's middle was.", "n-type limit: not settled, since a calculation gave no energy for the N vacancy (−), the N vacancy (3−), the H vacancy (3−), the Zn vacancy (4−), the C vacancy (4−), the C₃NH₇O vacancy (2−), the H₂O vacancy (2−), the H₂O vacancy (4−), the C₄O₄ vacancy (2−), the C₄O₄ vacancy (4−), interstitial H (3−), interstitial Zn (2−), interstitial Zn (4−), interstitial O (4−), N on H (2−), N on H (4−), N on Zn (3−), H on N (2−), H on N (4−), H on Zn (3−), H on C (3−), Zn on N (3−), Zn on H (3−), Zn on C (4−), C on N (3−), C on H (3−), C on Zn (4−), O on N (−), O on H (3−), O on Zn (2−) and O on Zn (4−) and the atoms didn't settle around one form of H on C (−), which might pin first. The structures that did settle put it at 1.56 eV or more, counted from the conduction-band bottom into the gap. With the Fermi level at that value, O on H (−) costs nothing. This is in the same growth. The limit depends on how stable solid (NH₄)₂CO₃·H₂O really is, for which only a predicted structure was used.", "In that growth, with the Fermi level at the conduction-band bottom, the formation energies, in the order in which the acceptors would pin it, are −1.56 eV for O on H (−), −1.26 eV for N on O (−), −1.19 eV for interstitial H (−), −1.17 eV for C on N (−), −1.14 eV for N on C (−), −0.78 eV for the H vacancy (−), −0.91 eV for C on O (2−), −0.77 eV for interstitial O (2−), −0.28 eV for H on C (−), 0.64 eV for interstitial C (2−), 0.44 eV for H on O (−), 0.89 eV for interstitial N (−), 1.01 eV for interstitial O (−, spin 1/2), 1.05 eV for interstitial C (−, spin 1/2), 1.06 eV for C on O (−, spin 1/2), 1.85 eV for Zn on H (−) and 2.20 eV for Zn on N (−). For the Zn vacancy (2−), the C vacancy (2−), N on Zn (−), H on Zn (−), a lower form of Zn on N (−), a lower form of Zn on H (−), Zn on C (2−), Zn on O (2−), C on H (−), C on Zn (2−) and O on C (2−) there is only a rough estimate from PBEsol, by which each would pin the Fermi level later. O on H (−) has 1 C at 1.27 Å, where H had 1 C at 1.10 Å, and lies 0.9 Å off the site, and 4 H atoms have moved 0.6 to 0.7 Å off their sites.", "The N vacancy (3+), the N vacancy (2+), the H vacancy (3+), the H vacancy (2+), the Zn vacancy (2+), the Zn vacancy (+), the C vacancy (2+), the C vacancy (+), the O vacancy (2+), the O vacancy (+), the C₃NH₇O vacancy (2+), the C₃NH₇O vacancy (+), the H₂O vacancy (2+), the H₂O vacancy (+), the C₄O₄ vacancy (4+), the C₄O₄ vacancy (3+), interstitial N (3+), interstitial H (3+), interstitial H (2+), interstitial Zn (4+), interstitial Zn (3+), interstitial C (4+), interstitial C (3+), interstitial O (2+), interstitial O (+), N on H (2+), N on H (+), N on Zn (3+), N on Zn (2+), N on C (3+), N on C (2+), N on O (3+), N on O (2+), H on N (2+), H on N (+), H on Zn (+), H on C (3+), H on C (2+), H on O (3+), H on O (2+), Zn on N (3+), Zn on N (2+), Zn on H (3+), Zn on H (2+), Zn on C (4+), Zn on C (3+), C on N (+), C on O (2+), O on N (3+), O on N (2+), O on H (3+), O on H (2+), O on Zn (2+), O on Zn (+), O on C (2+) and O on C (+) are left out, since each doesn't hold that charge here, and takes electrons from the valence band or from distant atoms. The O vacancy (2−), the C₃NH₇O vacancy (4−), the C₄O₄ vacancy (6−), interstitial N (3−), interstitial C (4−), N on C (3−), N on O (3−), H on O (3−), Zn on O (4−), C on O (4−), C on O (3−), O on N (3−) and O on C (4−) are left out, since each doesn't hold that charge here, and gives electrons to the conduction band or to distant atoms. Interstitial N (2+), the O vacancy (−), the C₃NH₇O vacancy (3−), interstitial N (2−), interstitial C (3−), N on Zn (5−), N on C (2−), N on O (2−), H on O (2−), Zn on O (3−), O on N (2−) and O on C (3−) are left out, since each gave no energy, so a limit may in truth lie deeper in the gap. Whether a defect holds a charge was tested only in PBEsol or r²SCAN, so a state that is left out might be held with the Fermi level between r²SCAN's band edge and HSE06's. One of the runs for each of the C vacancy (2+), interstitial N (+), interstitial C (2+), interstitial C (4+), interstitial O (2+), N on H (2+), N on Zn (+), H on C (+), H on C (3+), Zn on N (+), Zn on C (2+), Zn on C (4+), C on H (3+), C on Zn (2+), O on H (+), O on H (3+), O on C (2+), the C vacancy (2−), the O vacancy (2−), interstitial N (3−), interstitial C (2−), interstitial C (4−), interstitial O (2−), N on C (−), N on C (3−), N on O (3−), H on O (−), H on O (3−), Zn on H (−), Zn on C (2−), Zn on O (2−), Zn on O (4−), C on Zn (2−), C on O (2−), C on O (4−), O on N (3−), O on C (2−) and O on C (4−) gave no usable energy, so a cheaper form may have been missed. A hole or an electron in a wide orbital that is made of a band's own states is taken to move with that band's edge from r²SCAN to HSE06. The formation energies above include that change, which is 0.80 eV for C on O (+, spin 1/2).", "The remaining notes are on the crystal's structure and ground state.", "The crystal's relaxation moved far from the starting structure.", "Its volume ends 5% smaller than in the measured structure from which it began. The calculation leaves out thermal and zero-point expansion."]}, "run_times": {"this_property": ["Our DFT code, r²SCAN single point, 2 runs (78 atoms): 8 s (20 k-points) and 20 s (60 k-points) on 16 vCPUs (AMD EPYC).", "Our DFT code, r²SCAN single point with band energies, 3 runs (78 atoms): from 20 s (20 k-points, bands at 30 k-points) to 32 s (32 k-points, bands at 4 k-points) on 16 vCPUs, summing to 73 s.", "Our DFT code, HSE06 single point with band energies (78 atoms, 10 k-points, bands at 2 k-points): 2.5 min on 32 vCPUs (AMD EPYC).", "Our DFT code, r²SCAN DFPT Γ-point phonons, permittivity and Born charges with their ground state (78 atoms, 20 k-points, further k-points of its own for the field's response): 4.6 min on 16 vCPUs (AMD EPYC).", "pydefect, finite-size charge corrections, 350 runs: 2 to 5 s each on 4 vCPUs, summing to 15 min.", "Our DFT code, r²SCAN DFPT permittivity and Born charges with their ground state (78 atoms, 20 k-points, further k-points of its own for the field's response): 69 s on 16 vCPUs (Intel Xeon).", "Our DFT code, RPA@r²SCAN dielectric matrix at one q-point with its ground state (78 atoms, 1 k-point, 2,936 empty bands, 100 eV screening cutoff): 2.6 min on 16 vCPUs (Intel Xeon).", "Our DFT code, DD-RSH-CAM single point (78 atoms, 10 k-points): 2.5 min on 32 vCPUs (Intel Xeon).", "Our DFT code, DD-RSH-CAM's screened stand-in single point with band energies (78 atoms, 10 k-points, bands at 2 k-points): 3.4 min on 32 vCPUs (Intel Xeon).", "Its runs, timed or not, include those on the perfect crystal, and any on an element, but not those behind its hull of competing phases."]}}